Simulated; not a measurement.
{"formula": "Sr6YFe(BO3)6", "space_group": "R-3", "property": "effective masses", "method": {"name": "r²SCAN+U without spin–orbit coupling or phonons, as the bare bands' conductivity masses, averaged over each edge's carriers at 300 K", "program": "The DFT code and BoltzTraP2 26.3.1"}, "notes": ["A carrier's mass is the harmonic mean over directions.", "The distance to the next band is the least at one k-point, among the states within 0.1 eV of the edge.", "A density-of-states mass is that of one band with both spins which would hold as many carriers.", "The moments are held in their order, which a real crystal may have lost at 300 K. Another order, even of nearly the same energy, can halve or double a heavy mass.", "Values are capped at 50 mₑ. A heavier mass is only rough, and the interpolation's noise can make it far too light.", "These masses can depend strongly on the U, and with the same U two codes differed by a quarter in one of our tests. Real carriers in such a crystal may hop as small polarons, which are left out.", "Coordinates of k are in the reciprocal axes of the conventional cell.", "The remaining notes are on the crystal's structure and ground state.", "In our tests on oxides, the gap in r²SCAN with a U missed measured ones by 0.5 eV on average, and was about as often too wide as too narrow.", "r²SCAN+U can choose the wrong magnetic order, or give one to a crystal that really has none."], "caution": "Some of these results are doubtful; see the notes after them.", "values": {"electron_mass_mₑ": "over 50", "electron_masses_by_direction_mₑ": {"in the ab plane": "over 50", "along c": "over 50"}, "electron_density_of_states_mass_mₑ": 23, "effective_density_of_conduction_states_at_300_K_per_cm3": 2.8e+21, "conduction_bottom_at": "zone-boundary point k = (0, 1, 0.5)", "distance_to_the_next_conduction_band_of_its_spin_eV": 0.0, "distance_to_the_conduction_bottom_of_the_other_spin_eV": 2.84, "hole_mass_mₑ": 11, "hole_masses_by_direction_mₑ": {"in the ab plane": 15, "along c": 7.2}, "hole_density_of_states_mass_mₑ": 9.3, "effective_density_of_valence_states_at_300_K_per_cm3": 7.1e+20, "valence_top_at": "zone-boundary point k = (0.5, 0, 0.5)", "distance_to_the_next_valence_band_of_its_spin_eV": 0.0, "distance_to_the_valence_top_of_the_other_spin_eV": 0.15}, "structure": {"cell": {"a": 12.202, "c": 9.182}, "sites": [["Sr", "18f", 0.043, 0.4714, 0.3062], ["Y", "3a", 0, 0, 0], ["Fe", "3b", 0, 0, 0.5], ["B", "18f", 0.0574, 0.1939, 0.2403], ["O", "18f", 0.0055, 0.263, 0.1904], ["O", "18f", 0.0341, 0.872, 0.1496], ["O", "18f", 0.0461, 0.1596, 0.386]], "relaxed_in": "r²SCAN+U (U = 2.5 eV on Fe)", "starting_structure": "a calculated one from the Materials Cloud three-dimensional crystals database, as copied in the data set Massive Atomic Diversity"}, "ground_state": {"method": "r²SCAN+U", "program": "dft", "energy_above_hull_meV_per_atom": 0, "magnetic_order": "ferromagnetic", "kind_of_order_is_decided_in_this_method": false}, "notes_on_the_results": {"notes": ["Electrons, whose edge lies at the zone-boundary point k = (0, 1, 0.5): 150 mₑ in the ab plane and 220 along c, with a harmonic mean of 170. Their density-of-states mass, that of one band with both spins which would hold as many carriers as all their valleys do, is 23.4 mₑ. Two bands of one spin meet at the edge. The other spin's edge lies about 2.84 eV higher.", "The remaining notes are on the crystal's structure and ground state.", "The magnetic order is undecided, since the lowest states are too close to rank with confidence. The spins lie 7.7 Å or more apart and hardly couple, so they would be paramagnetic at all but the lowest temperatures."], "on_the_method": {"known_error": "We have no test on magnets or on bands as narrow as its electrons' and holes', whose masses depend strongly on the functional and the U, and whose real carriers often hop as small polarons."}}, "run_times": {"this_property": ["r²SCAN+U single point with band energies, 6 runs (32 atoms, 100 k-points, spin-polarised): from 29 s (bands at 30 k-points) to 2.2 min (bands at 320 k-points) on 16 vCPUs (AMD EPYC), summing to 7.2 min.", "BoltzTraP2, band interpolation and Boltzmann transport (32 atoms, 15 bands, 233 irreducible k-points): 10 s on 4 vCPUs (AMD EPYC).", "Together these used 1.9 vCPU-hours."]}}